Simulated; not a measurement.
{"formula": "Ba3SrPt", "space_group": "C2/m", "property": "orbital make-up of the electronic states", "method": {"name": "r²SCAN+rVV10, with Löwdin's projections of the states", "program": "our DFT code", "known_error": "In our tests on 61 crystals, our DFT code and VASP agreed within 0.05 eV on a centre and 1 point on a share nine times in ten, but another choice of orbitals often changes a share by 10 to 60% of itself, and typically moves a centre by 0.1 eV, or by 0.3 for an early metal's d and 0.7 for a metal's p."}, "notes": ["Our DFT code projects the states on free atoms' orbitals, made orthogonal by Löwdin's method, and our own script averages over energy, so counts and shares are approximate.", "A shell's centre is the mean energy of the middle 80% of its filled states, over all its element's atoms, and its marks are the means around their 10% and 90% points. Its count includes its share of the bonds, so a formally empty shell has one too.", "Energies are from the Fermi level, and states are counted down to −12 eV, or −17 for Ba 5p. A shell may have gaps between its marks, so its centre is a mean and needn't be a level. Weight in a distant band can pull a mark far out, and the centre too.", "Densities of states are of both spins, and are converged to about 5%, except beside narrow peaks and in dips. Those at the Fermi level are averaged over about 0.1 eV, so beside a steep edge they take in its tail.", "The rest of the states lies in shells that aren't named, such as most elements' outer s, or in no orbital, as between the atoms. Most metals' empty p shells aren't projected on, so their neighbours' counts and shares take in part of that weight.", "The empty d shells of Ba and Sr are projected on for the shares, and not for the counts.", "The d shells of Ba and Sr are wide enough to take in part of the neighbours' states, so their weight at the Fermi level can be too high.", "These states are calculated without spin–orbit coupling, which would split Ba 5p and Pt 5d.", "The remaining notes are on the crystal's structure and ground state.", "r²SCAN+rVV10 can give a metal moments that are too large, or that the real one lacks, and can choose the wrong order."], "caution": "The crystal's structure or ground state is in some doubt; see the notes after the results.", "values": {"filled_shells": {"Ba 5p": {"electrons_per_atom": 6.0, "centre_eV": -14.35, "lower_mark_eV": -14.7, "upper_mark_eV": -14.1}, "Pt 5d": {"electrons_per_atom": 9.5, "centre_eV": -3.15, "lower_mark_eV": -3.4, "upper_mark_eV": -3.0}}, "states_at_the_fermi_level_per_eV_per_atom": 0.64, "mean_states_per_eV_per_atom_in_ranges_from_the_fermi_level": {"−1.5 to 0 eV": 0.66, "−0.3 to 0 eV": 0.69, "0 to 0.3 eV": 0.72, "0 to 1.5 eV": 1.49}, "shares_at_the_fermi_level_percent": {"Ba 5d": 60, "Sr 4d": 15, "Pt 5d": 1, "the rest": 24}, "states_at_the_fermi_level_per_eV_per_atom_of_its_element": {"Ba 5d": 0.63, "Sr 4d": 0.49, "Pt 5d": 0.033}}, "structure": {"cell": {"a": 15.127, "b": 9.167, "c": 7.597, "beta": 105.23}, "sites": [["Ba", "4i", 0.1319, 0, 0.7563], ["Ba", "8j", 0.1127, 0.252, 0.2314], ["Sr", "4i", 0.3749, 0, 0.2504], ["Pt", "2a", 0, 0, 0], ["Pt", "2b", 0, 0.5, 0]], "relaxed_in": "r²SCAN+rVV10", "starting_structure": "a calculated one from the Alexandria database"}, "ground_state": {"method": "r²SCAN+rVV10", "program": "our DFT code", "energy_above_hull_meV_per_atom": 0, "magnetic_order": "ferromagnetic", "kind_of_order_is_decided_in_this_method": false}, "notes_on_the_results": {"notes": ["Within 1.5 eV of the Fermi level the density of states, per eV and atom and averaged over about 0.1 eV, is highest (2.05) at +1.15 eV. Within 1.5 eV of the Fermi level it is lowest (0.37) at −1.45 eV.", "The remaining notes are on the crystal's structure and ground state.", "The crystal's relaxation moved far from the starting structure.", "The magnetic order is undecided, since no order with opposed spins was tried."]}, "run_times": {"this_property": ["Our DFT code, r²SCAN+rVV10 single point with density of states, 2 runs (10 atoms, 5×5×5 k-mesh, 9×9×9 k-mesh for the density of states, spin-polarised): 2.6 to 2.8 min each on 16 vCPUs (AMD EPYC).", "Of these, the runs added for the analysis of the shells (methods run: r²SCAN+rVV10) used 42 vCPU-minutes.", "Of these, the runs added for the analysis of the Fermi level (methods run: r²SCAN+rVV10) used 45 vCPU-minutes.", "A calculation may also rest on runs that weren't added for it."]}}